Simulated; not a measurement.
{"material": "monolayer SnS₂ on NiSi₂(111)", "family": "contacts to monolayer semiconductors", "design": {"channel": "SnS2", "contact": "NiSi2", "face": null}, "system": "monolayer SnS₂ on NiSi₂(111)", "channel": "SnS₂", "contact": "NiSi₂", "contact_structure": "fluorite", "contact_face": "(111)", "method": "One unstrained sheet on a slab of the contact, relaxed in r²SCAN+rVV10 by our DFT code, with 0.1 eV of Gaussian smearing, from a structure that the learned potential PET-MAD had chosen and relaxed. The Fermi level and the electrostatic potential are from r²SCAN+rVV10 single points in our DFT code. The work of separation is from r²SCAN+rVV10 single points on the whole and its two parts, in our DFT code. The free sheet's HSE06 band edges, from our DFT code, with corrections for spin–orbit coupling and the k-mesh from r²SCAN+rVV10 in VASP 6.6.1 (our patched build), are placed by the electrostatic potential at the sheet's innermost atoms. The values are the cells' weighted mean. The sheet can shift the work function even of this contact's underside, so that is taken from a single point on each bare slab, with the contact's atoms left in place, in r²SCAN+rVV10 in our DFT code. The change in the vacuum level is counted from that bare underside too, so it includes any change that the sheet makes by moving the contact's top atoms.", "check_against_measurements": {"summary": "Against published spectra of 18 monolayers on clean conductors (such as those of Bruix et al.), hole barriers were 0.20 eV off (root mean square, and 0.64 at worst), and the change from one channel to another 0.13 eV off, while three monolayer transistors' electron barriers (Xing et al. and Liu et al.) were 0.16 to 0.63 eV under the calculated ones. The change from one contact to another is much less sure: in those spectra it was 0.23 eV off, no better than predicting no change (0.20), and in devices, mostly of thicker flakes that were calculated as one sheet, it was 0.34 eV off against 0.42, a gain that rests on one laboratory's series, with only 5 of 14 large calculated changes measured at half their size or more. One more measured contact gave no result, as its relaxation didn't settle. A later comparison, with one spectrum each of MoSSe, WSSe, PtTe₂, phosphorene, arsenene and PbI₂ (such as that of Sakano et al.), was worse: their hole barriers were 0.38 eV off (0.73 for phosphorene), and a change of channel 0.41 eV, against 0.73 for predicting none. Beyond those, only the dichalcogenides of Mo and W, PtSe₂, InSe and GaSe were compared. The other properties, the metallic compounds and most of the other contacts weren't.", "properties": {"electron barrier": {"bar": "missed, with an error of 0.23 eV in a change of contact in spectra, against 0.20 for predicting no change, though it met the bar in devices and, over all the spectra, for a change of channel", "least_change_taken_as_resolved": "0.45 eV"}, "hole barrier": {"bar": "missed, with an error of 0.23 eV in a change of contact in spectra, against 0.20 for predicting no change, though it met the bar in devices and, over all the spectra, for a change of channel", "least_change_taken_as_resolved": "0.45 eV"}}, "failed": {"a barrier's change between two contacts, against spectra": "an error in a change of 0.23 eV, against a bar of 0.40 and 0.20 for predicting no change, though it beat that against devices"}}, "limits": "This is an ideal, clean and static contact to an undoped sheet, unlike a metal that is evaporated straight onto one. The free sheet's edges are moved rigidly, which leaves out the contact's screening of the gap and the mixing of their states. Barriers read from transistors can be far lower. Only pure Fe, Co and Ni have spin, and no charge density wave is looked for, though a contact's free top layer can relax into one. A thin slab's work function and the change in its vacuum level swing with its thickness, and the sheet can settle differently on each slab. Here the two slabs' changes are 0.01 eV apart (0.3% of the work function).", "caution": "Some of these results are doubtful; see the notes after them.", "definitions": "The electron barrier is the sheet's conduction edge less the Fermi level, and the hole barrier the Fermi level less its valence edge. The spacing is between the two facing planes of atoms. The work of separation parts the two without letting either relax.", "free_sheet": {"structure": "1T", "lattice_A": [3.655, 3.655], "ionisation_energy_eV": 7.399, "electron_affinity_eV": 4.935}, "values": {"electron_barrier_eV": 0.201, "hole_barrier_eV": 2.262, "work_function_of_slab_underside_eV": 4.652, "vacuum_level_change_on_adding_sheet_eV": 0.48, "rigid_work_of_separation_J_per_m2": 0.545, "spacing_between_outer_planes_A": 2.489}, "cells": [{"contact_thickness": "9 planes", "contact_strains": [0.0009, 0.0009], "area_A2": 150.42, "weight": 0.5, "values": {"electron_barrier_eV": 0.186, "hole_barrier_eV": 2.278, "work_function_of_slab_underside_eV": 4.628, "vacuum_level_change_on_adding_sheet_eV": 0.487, "rigid_work_of_separation_J_per_m2": 0.542, "spacing_between_outer_planes_A": 2.466}, "largest_force_eV_per_A": 0.013, "structure_from_learned_potential": {"cell_A": [[-3.655, 12.662, 0.0], [-9.138, -9.496, 0.0], [0.0, 0.0, 27.25]], "symbols": ["Sn", "S", "S", "Sn", "S", "S", "Sn", "S", "S", "Sn", "S", "S", "Sn", "S", "S", "Sn", "S", "S", "Sn", "S", "S", "Sn", "S", "S", "Sn", "S", "S", "Sn", "S", "S", "Sn", "S", "S", "Sn", "S", "S", "Sn", "S", "S", "Si", "Si", "Si", "Si", "Si", "Si", "Si", "Si", "Si", "Si", "Si", "Si", "Ni", "Ni", "Ni", "Ni", "Ni", "Ni", "Ni", "Ni", "Ni", "Ni", "Ni", "Ni", "Si", "Si", "Si", "Si", "Si", "Si", "Si", "Si", "Si", "Si", "Si", "Si", "Si", "Si", "Si", "Si", "Si", "Si", "Si", "Si", "Si", "Si", "Si", "Si", "Ni", "Ni", "Ni", "Ni", "Ni", "Ni", "Ni", "Ni", "Ni", "Ni", "Ni", "Ni", "Si", "Si", "Si", "Si", "Si", "Si", "Si", "Si", "Si", "Si", "Si", "Si", "Si", "Si", "Si", "Si", "Si", "Si", "Si", "Si", "Si", "Si", "Si", "Si", "Ni", "Ni", "Ni", "Ni", "Ni", "Ni", "Ni", "Ni", "Ni", "Ni", "Ni", "Ni", "Si", "Si", "Si", "Si", "Si", "Si", "Si", "Si", "Si", "Si", "Si", "Si"], "positions_A": [[-15.507, -0.61, 18.732], [-15.422, 1.544, 20.136], [-13.702, 0.342, 16.932], [-17.221, 2.608, 18.671], [-17.339, 4.731, 20.114], [-15.496, 3.7, 17.083], [-19.092, 5.797, 18.608], [-19.218, 7.863, 20.129], [-17.309, 6.844, 17.077], [-13.7, 2.69, 18.618], [-13.644, 4.742, 20.119], [-11.983, 3.685, 16.909], [-15.494, 5.8, 18.666], [-15.499, 7.935, 20.115], [-13.674, 6.846, 17.074], [-17.395, 8.886, 18.668], [-17.248, 11.031, 20.085], [-15.427, 9.904, 16.916], [-11.863, 5.898, 18.668], [-11.842, 7.993, 20.128], [-10.024, 6.932, 17.162], [-13.694, 8.91, 18.609], [-13.621, 11.106, 19.932], [-11.668, 10.075, 16.929], [-15.517, 12.071, 18.512], [-15.489, 14.19, 19.935], [-13.669, 13.182, 16.903], [-8.24, 5.847, 18.718], [-8.184, 7.904, 20.25], [-6.402, 6.8, 17.165], [-9.932, 8.988, 18.725], [-10.012, 11.155, 20.081], [-8.104, 10.0, 17.166], [-11.773, 12.14, 18.504], [-11.894, 14.26, 19.928], [-9.951, 13.295, 16.91], [-13.713, 15.35, 18.502], [-13.731, 17.366, 20.082], [-11.985, 16.471, 16.919], [0.077, 0.042, 14.762], [-1.892, 6.373, 14.761], [-2.739, 2.638, 14.686], [-3.646, -1.024, 14.699], [-4.567, -4.743, 14.685], [-4.535, 9.054, 14.772], [-5.45, 5.259, 14.699], [-6.388, 1.496, 14.762], [-7.387, -2.131, 14.772], [-8.258, -5.813, 14.702], [-9.073, 4.157, 14.77], [-10.044, 0.524, 14.713], [-4.284, 1.073, 13.881], [-6.05, 7.442, 13.916], [-6.938, 3.653, 13.905], [-7.94, -0.038, 13.886], [-8.893, -3.726, 13.904], [-5.247, -2.629, 13.914], [-6.066, -6.398, 13.917], [-10.61, 2.629, 13.887], [-11.589, -1.016, 13.886], [-3.313, 4.76, 13.882], [-9.75, -7.423, 13.882], [-1.516, -1.516, 13.905], [-2.162, 0.547, 13.193], [-3.949, 6.863, 13.216], [-4.83, 3.181, 13.193], [-5.79, -0.524, 13.211], [-6.721, -4.264, 13.242], [-3.069, -3.124, 13.241], [-7.565, 5.803, 13.245], [-8.49, 2.095, 13.233], [-9.463, -1.603, 13.232], [-1.216, 4.177, 13.194], [-7.612, -7.926, 13.214], [-12.182, 1.087, 13.232], [-10.661, 2.638, 11.625], [-8.833, -3.693, 11.625], [-0.609, 2.11, 11.625], [-1.523, -1.583, 11.625], [-6.092, 7.386, 11.625], [-2.437, 8.441, 11.625], [-3.351, 4.748, 11.625], [-4.264, 1.055, 11.625], [-5.178, -2.638, 11.625], [-6.092, -6.331, 11.625], [-7.006, 3.693, 11.625], [-7.92, 0.0, 11.625], [-2.132, 0.528, 10.846], [-3.96, 6.859, 10.846], [-4.874, 3.166, 10.846], [-5.787, -0.528, 10.846], [-6.701, -4.221, 10.846], [-3.046, -3.166, 10.846], [-7.615, 5.803, 10.846], [-8.529, 2.11, 10.846], [-9.443, -1.583, 10.846], [-1.218, 4.221, 10.846], [-7.615, -7.914, 10.846], [-12.184, 1.055, 10.846], [0.0, 0.0, 10.067], [-1.828, 6.331, 10.067], [-2.741, 2.638, 10.067], [-3.655, -1.055, 10.067], [-4.569, -4.748, 10.067], [-4.569, 8.969, 10.067], [-5.483, 5.276, 10.067], [-6.397, 1.583, 10.067], [-7.31, -2.11, 10.067], [-8.224, -5.803, 10.067], [-9.138, 4.221, 10.067], [-10.052, 0.528, 10.067], [-8.529, 2.11, 8.482], [-6.701, -4.221, 8.482], [-11.27, 4.748, 8.482], [-3.046, 10.552, 8.482], [-3.96, 6.859, 8.482], [-9.443, -1.583, 8.482], [-1.218, 4.221, 8.482], [-2.132, 0.528, 8.482], [-3.046, -3.166, 8.482], [-7.615, 5.803, 8.482], [-4.874, 3.166, 8.482], [-5.787, -0.528, 8.482], [0.0, 0.0, 7.759], [-1.828, 6.331, 7.759], [-2.741, 2.638, 7.759], [-3.655, -1.055, 7.759], [-4.569, -4.748, 7.759], [-4.569, 8.969, 7.759], [-5.483, 5.276, 7.759], [-6.397, 1.583, 7.759], [-7.31, -2.11, 7.759], [-8.224, -5.803, 7.759], [-9.138, 4.221, 7.759], [-10.052, 0.528, 7.759], [-10.661, 2.638, 7.0], [-8.833, -3.693, 7.0], [-0.609, 2.11, 7.0], [-1.523, -1.583, 7.0], [-6.092, 7.386, 7.0], [-2.437, 8.441, 7.0], [-3.351, 4.748, 7.0], [-4.264, 1.055, 7.0], [-5.178, -2.638, 7.0], [-6.092, -6.331, 7.0], [-7.006, 3.693, 7.0], [-7.92, 0.0, 7.0]]}, "structure_after_dft": {"cell_A": [[-3.655, 12.662, 0.0], [-9.138, -9.496, 0.0], [0.0, 0.0, 27.25]], "symbols": ["Sn", "S", "S", "Sn", "S", "S", "Sn", "S", "S", "Sn", "S", "S", "Sn", "S", "S", "Sn", "S", "S", "Sn", "S", "S", "Sn", "S", "S", "Sn", "S", "S", "Sn", "S", "S", "Sn", "S", "S", "Sn", "S", "S", "Sn", "S", "S", "Si", "Si", "Si", "Si", "Si", "Si", "Si", "Si", "Si", "Si", "Si", "Si", "Ni", "Ni", "Ni", "Ni", "Ni", "Ni", "Ni", "Ni", "Ni", "Ni", "Ni", "Ni", "Si", "Si", "Si", "Si", "Si", "Si", "Si", "Si", "Si", "Si", "Si", "Si", "Si", "Si", "Si", "Si", "Si", "Si", "Si", "Si", "Si", "Si", "Si", "Si", "Ni", "Ni", "Ni", "Ni", "Ni", "Ni", "Ni", "Ni", "Ni", "Ni", "Ni", "Ni", "Si", "Si", "Si", "Si", "Si", "Si", "Si", "Si", "Si", "Si", "Si", "Si", "Si", "Si", "Si", "Si", "Si", "Si", "Si", "Si", "Si", "Si", "Si", "Si", "Ni", "Ni", "Ni", "Ni", "Ni", "Ni", "Ni", "Ni", "Ni", "Ni", "Ni", "Ni", "Si", "Si", "Si", "Si", "Si", "Si", "Si", "Si", "Si", "Si", "Si", "Si"], "positions_A": [[-15.519, -0.59, 18.78], [-15.429, 1.543, 20.185], [-13.744, 0.392, 17.012], [-17.261, 2.621, 18.745], [-17.375, 4.745, 20.179], [-15.506, 3.698, 17.171], [-19.139, 5.784, 18.644], [-19.242, 7.849, 20.19], [-17.344, 6.838, 17.172], [-13.695, 2.674, 18.643], [-13.678, 4.717, 20.182], [-11.948, 3.784, 17.046], [-15.518, 5.798, 18.726], [-15.498, 7.935, 20.176], [-13.701, 6.856, 17.171], [-17.398, 8.895, 18.744], [-17.255, 11.067, 20.126], [-15.549, 9.893, 17.031], [-11.893, 5.875, 18.749], [-11.878, 8.003, 20.185], [-10.038, 6.924, 17.287], [-13.719, 8.937, 18.638], [-13.651, 11.148, 19.922], [-11.717, 10.038, 17.011], [-15.553, 12.058, 18.476], [-15.472, 14.165, 19.929], [-13.689, 13.189, 16.939], [-8.253, 5.827, 18.787], [-8.204, 7.909, 20.289], [-6.442, 6.809, 17.284], [-9.981, 8.988, 18.782], [-10.071, 11.15, 20.13], [-8.138, 9.986, 17.281], [-11.778, 12.132, 18.482], [-11.949, 14.231, 19.933], [-9.91, 13.216, 17.04], [-13.733, 15.366, 18.491], [-13.738, 17.335, 20.14], [-11.948, 16.462, 17.025], [0.04, 0.015, 14.665], [-1.864, 6.36, 14.673], [-2.741, 2.638, 14.574], [-3.657, -1.036, 14.601], [-4.568, -4.747, 14.606], [-4.544, 9.008, 14.699], [-5.464, 5.268, 14.6], [-6.403, 1.538, 14.667], [-7.356, -2.11, 14.7], [-8.242, -5.814, 14.602], [-9.116, 4.18, 14.695], [-10.051, 0.527, 14.676], [-4.276, 1.064, 13.859], [-6.066, 7.415, 13.876], [-6.98, 3.674, 13.879], [-7.94, -0.016, 13.874], [-8.864, -3.705, 13.88], [-5.216, -2.63, 13.876], [-6.08, -6.367, 13.876], [-10.636, 2.626, 13.874], [-11.577, -1.028, 13.874], [-3.336, 4.755, 13.859], [-9.748, -7.402, 13.859], [-1.52, -1.552, 13.878], [-2.141, 0.53, 13.174], [-3.944, 6.873, 13.189], [-4.866, 3.172, 13.175], [-5.806, -0.522, 13.189], [-6.714, -4.235, 13.216], [-3.054, -3.148, 13.215], [-7.596, 5.801, 13.216], [-8.516, 2.105, 13.2], [-9.453, -1.591, 13.201], [-1.216, 4.211, 13.175], [-7.61, -7.933, 13.189], [-12.186, 1.068, 13.2], [-10.661, 2.638, 11.604], [-8.833, -3.693, 11.604], [-0.609, 2.11, 11.604], [-1.523, -1.583, 11.604], [-6.092, 7.386, 11.604], [-2.437, 8.441, 11.604], [-3.351, 4.748, 11.604], [-4.264, 1.055, 11.604], [-5.178, -2.638, 11.604], [-6.092, -6.331, 11.604], [-7.006, 3.693, 11.604], [-7.92, 0.0, 11.604], [-2.132, 0.528, 10.806], [-3.96, 6.859, 10.806], [-4.874, 3.166, 10.806], [-5.787, -0.528, 10.806], [-6.701, -4.221, 10.806], [-3.046, -3.166, 10.806], [-7.615, 5.803, 10.806], [-8.529, 2.11, 10.806], [-9.443, -1.583, 10.806], [-1.218, 4.221, 10.806], [-7.615, -7.914, 10.806], [-12.184, 1.055, 10.806], [0.0, 0.0, 10.058], [-1.828, 6.331, 10.058], [-2.741, 2.638, 10.058], [-3.655, -1.055, 10.058], [-4.569, -4.748, 10.058], [-4.569, 8.969, 10.058], [-5.483, 5.276, 10.058], [-6.397, 1.583, 10.058], [-7.31, -2.11, 10.058], [-8.224, -5.803, 10.058], [-9.138, 4.221, 10.058], [-10.052, 0.528, 10.058], [-8.529, 2.11, 8.464], [-6.701, -4.221, 8.464], [-11.27, 4.748, 8.464], [-3.046, 10.552, 8.464], [-3.96, 6.859, 8.464], [-9.443, -1.583, 8.464], [-1.218, 4.221, 8.464], [-2.132, 0.528, 8.464], [-3.046, -3.166, 8.464], [-7.615, 5.803, 8.464], [-4.874, 3.166, 8.464], [-5.787, -0.528, 8.464], [0.0, 0.0, 7.754], [-1.828, 6.331, 7.754], [-2.741, 2.638, 7.754], [-3.655, -1.055, 7.754], [-4.569, -4.748, 7.754], [-4.569, 8.969, 7.754], [-5.483, 5.276, 7.754], [-6.397, 1.583, 7.754], [-7.31, -2.11, 7.754], [-8.224, -5.803, 7.754], [-9.138, 4.221, 7.754], [-10.052, 0.528, 7.754], [-10.661, 2.638, 7.07], [-8.833, -3.693, 7.07], [-0.609, 2.11, 7.07], [-1.523, -1.583, 7.07], [-6.092, 7.386, 7.07], [-2.437, 8.441, 7.07], [-3.351, 4.748, 7.07], [-4.264, 1.055, 7.07], [-5.178, -2.638, 7.07], [-6.092, -6.331, 7.07], [-7.006, 3.693, 7.07], [-7.92, 0.0, 7.07]]}}, {"contact_thickness": "12 planes", "contact_strains": [0.0009, 0.0009], "area_A2": 150.42, "weight": 0.5, "values": {"electron_barrier_eV": 0.217, "hole_barrier_eV": 2.246, "work_function_of_slab_underside_eV": 4.676, "vacuum_level_change_on_adding_sheet_eV": 0.473, "rigid_work_of_separation_J_per_m2": 0.547, "spacing_between_outer_planes_A": 2.511}, "largest_force_eV_per_A": 0.032, "structure_from_learned_potential": {"cell_A": [[-3.655, 12.662, 0.0], [-9.138, -9.496, 0.0], [0.0, 0.0, 30.496]], "symbols": ["Sn", "S", "S", "Sn", "S", "S", "Sn", "S", "S", "Sn", "S", "S", "Sn", "S", "S", "Sn", "S", "S", "Sn", "S", "S", "Sn", "S", "S", "Sn", "S", "S", "Sn", "S", "S", "Sn", "S", "S", "Sn", "S", "S", "Sn", "S", "S", "Si", "Si", "Si", "Si", "Si", "Si", "Si", "Si", "Si", "Si", "Si", "Si", "Ni", "Ni", "Ni", "Ni", "Ni", "Ni", "Ni", "Ni", "Ni", "Ni", "Ni", "Ni", "Si", "Si", "Si", "Si", "Si", "Si", "Si", "Si", "Si", "Si", "Si", "Si", "Si", "Si", "Si", "Si", "Si", "Si", "Si", "Si", "Si", "Si", "Si", "Si", "Ni", "Ni", "Ni", "Ni", "Ni", "Ni", "Ni", "Ni", "Ni", "Ni", "Ni", "Ni", "Si", "Si", "Si", "Si", "Si", "Si", "Si", "Si", "Si", "Si", "Si", "Si", "Si", "Si", "Si", "Si", "Si", "Si", "Si", "Si", "Si", "Si", "Si", "Si", "Ni", "Ni", "Ni", "Ni", "Ni", "Ni", "Ni", "Ni", "Ni", "Ni", "Ni", "Ni", "Si", "Si", "Si", "Si", "Si", "Si", "Si", "Si", "Si", "Si", "Si", "Si", "Si", "Si", "Si", "Si", "Si", "Si", "Si", "Si", "Si", "Si", "Si", "Si", "Ni", "Ni", "Ni", "Ni", "Ni", "Ni", "Ni", "Ni", "Ni", "Ni", "Ni", "Ni", "Si", "Si", "Si", "Si", "Si", "Si", "Si", "Si", "Si", "Si", "Si", "Si"], "positions_A": [[-19.684, -2.96, 21.756], [-19.596, -0.773, 23.064], [-17.708, -1.866, 20.108], [-21.499, 0.3, 21.745], [-21.404, 2.334, 23.301], [-19.732, 1.379, 20.089], [-23.274, 3.472, 21.946], [-23.3, 5.576, 23.424], [-21.482, 4.567, 20.422], [-17.801, 0.301, 21.586], [-17.861, 2.313, 23.196], [-15.99, 1.478, 20.117], [-19.658, 3.582, 21.917], [-19.655, 5.572, 23.491], [-17.858, 4.614, 20.433], [-21.464, 6.642, 21.975], [-21.486, 8.839, 23.301], [-19.594, 7.664, 20.476], [-16.01, 3.497, 21.884], [-15.979, 5.524, 23.477], [-14.18, 4.49, 20.407], [-17.809, 6.65, 22.072], [-17.81, 8.779, 23.496], [-16.006, 7.662, 20.519], [-19.547, 9.767, 21.9], [-19.7, 11.972, 23.181], [-17.716, 10.826, 20.395], [-12.346, 3.424, 21.923], [-12.299, 5.584, 23.342], [-10.492, 4.412, 20.344], [-14.21, 6.555, 21.954], [-14.04, 8.704, 23.351], [-12.328, 7.534, 20.155], [-15.944, 9.766, 22.006], [-15.961, 11.895, 23.437], [-14.211, 10.85, 20.373], [-17.706, 12.912, 21.893], [-17.871, 15.024, 23.333], [-15.946, 13.991, 20.395], [0.02, 0.01, 17.786], [-1.811, 6.354, 17.782], [-2.726, 2.623, 17.779], [-3.626, -1.132, 17.895], [-4.61, -4.758, 17.882], [-4.581, 8.967, 17.788], [-5.498, 5.283, 17.775], [-6.39, 1.565, 17.776], [-7.262, -2.092, 17.872], [-8.246, -5.734, 17.902], [-9.164, 4.224, 17.8], [-10.052, 0.524, 17.783], [-4.224, 0.994, 17.026], [-6.153, 7.386, 17.01], [-7.016, 3.663, 17.006], [-7.913, -0.02, 17.001], [-8.814, -3.628, 17.008], [-5.158, -2.659, 17.01], [-6.133, -6.331, 17.019], [-10.651, 2.617, 16.993], [-11.611, -1.045, 16.996], [-3.353, 4.754, 17.008], [-9.7, -7.34, 17.009], [-1.503, -1.569, 17.0], [-2.087, 0.548, 16.317], [-3.993, 6.862, 16.313], [-4.863, 3.136, 16.329], [-5.776, -0.544, 16.325], [-6.699, -4.218, 16.34], [-3.031, -3.157, 16.317], [-7.642, 5.781, 16.325], [-8.529, 2.089, 16.298], [-9.47, -1.557, 16.306], [-1.206, 4.252, 16.323], [-7.605, -7.934, 16.299], [-12.184, 1.06, 16.292], [-10.661, 2.638, 14.734], [-8.833, -3.693, 14.734], [-0.609, 2.11, 14.734], [-1.523, -1.583, 14.734], [-6.092, 7.386, 14.734], [-2.437, 8.441, 14.734], [-3.351, 4.748, 14.734], [-4.264, 1.055, 14.734], [-5.178, -2.638, 14.734], [-6.092, -6.331, 14.734], [-7.006, 3.693, 14.734], [-7.92, 0.0, 14.734], [-2.132, 0.528, 13.934], [-3.96, 6.859, 13.934], [-4.874, 3.166, 13.934], [-5.787, -0.528, 13.934], [-6.701, -4.221, 13.934], [-3.046, -3.166, 13.934], [-7.615, 5.803, 13.934], [-8.529, 2.11, 13.934], [-9.443, -1.583, 13.934], [-1.218, 4.221, 13.934], [-7.615, -7.914, 13.934], [-12.184, 1.055, 13.934], [0.0, 0.0, 13.181], [-1.828, 6.331, 13.181], [-2.741, 2.638, 13.181], [-3.655, -1.055, 13.181], [-4.569, -4.748, 13.181], [-4.569, 8.969, 13.181], [-5.483, 5.276, 13.181], [-6.397, 1.583, 13.181], [-7.31, -2.11, 13.181], [-8.224, -5.803, 13.181], [-9.138, 4.221, 13.181], [-10.052, 0.528, 13.181], [-8.529, 2.11, 11.614], [-6.701, -4.221, 11.614], [-11.27, 4.748, 11.614], [-3.046, 10.552, 11.614], [-3.96, 6.859, 11.614], [-9.443, -1.583, 11.614], [-1.218, 4.221, 11.614], [-2.132, 0.528, 11.614], [-3.046, -3.166, 11.614], [-7.615, 5.803, 11.614], [-4.874, 3.166, 11.614], [-5.787, -0.528, 11.614], [0.0, 0.0, 10.859], [-1.828, 6.331, 10.859], [-2.741, 2.638, 10.859], [-3.655, -1.055, 10.859], [-4.569, -4.748, 10.859], [-4.569, 8.969, 10.859], [-5.483, 5.276, 10.859], [-6.397, 1.583, 10.859], [-7.31, -2.11, 10.859], [-8.224, -5.803, 10.859], [-9.138, 4.221, 10.859], [-10.052, 0.528, 10.859], [-10.661, 2.638, 10.059], [-8.833, -3.693, 10.059], [-0.609, 2.11, 10.059], [-1.523, -1.583, 10.059], [-6.092, 7.386, 10.059], [-2.437, 8.441, 10.059], [-3.351, 4.748, 10.059], [-4.264, 1.055, 10.059], [-5.178, -2.638, 10.059], [-6.092, -6.331, 10.059], [-7.006, 3.693, 10.059], [-7.92, 0.0, 10.059], [-6.397, 1.583, 8.485], [-8.224, 7.914, 8.485], [-9.138, 4.221, 8.485], [-10.052, 0.528, 8.485], [-1.828, 6.331, 8.485], [-7.31, -2.11, 8.485], [-8.224, -5.803, 8.485], [-3.655, 12.662, 8.485], [-4.569, 8.969, 8.485], [-5.483, 5.276, 8.485], [-2.741, 2.638, 8.485], [-3.655, -1.055, 8.485], [-10.661, 2.638, 7.764], [-8.833, -3.693, 7.764], [-0.609, 2.11, 7.764], [-1.523, -1.583, 7.764], [-6.092, 7.386, 7.764], [-2.437, 8.441, 7.764], [-3.351, 4.748, 7.764], [-4.264, 1.055, 7.764], [-5.178, -2.638, 7.764], [-6.092, -6.331, 7.764], [-7.006, 3.693, 7.764], [-7.92, 0.0, 7.764], [-8.529, 2.11, 7.0], [-6.701, -4.221, 7.0], [-11.27, 4.748, 7.0], [-3.046, 10.552, 7.0], [-3.96, 6.859, 7.0], [-9.443, -1.583, 7.0], [-1.218, 4.221, 7.0], [-2.132, 0.528, 7.0], [-3.046, -3.166, 7.0], [-7.615, 5.803, 7.0], [-4.874, 3.166, 7.0], [-5.787, -0.528, 7.0]]}, "structure_after_dft": {"cell_A": [[-3.655, 12.662, 0.0], [-9.138, -9.496, 0.0], [0.0, 0.0, 30.496]], "symbols": ["Sn", "S", "S", "Sn", "S", "S", "Sn", "S", "S", "Sn", "S", "S", "Sn", "S", "S", "Sn", "S", "S", "Sn", "S", "S", "Sn", "S", "S", "Sn", "S", "S", "Sn", "S", "S", "Sn", "S", "S", "Sn", "S", "S", "Sn", "S", "S", "Si", "Si", "Si", "Si", "Si", "Si", "Si", "Si", "Si", "Si", "Si", "Si", "Ni", "Ni", "Ni", "Ni", "Ni", "Ni", "Ni", "Ni", "Ni", "Ni", "Ni", "Ni", "Si", "Si", "Si", "Si", "Si", "Si", "Si", "Si", "Si", "Si", "Si", "Si", "Si", "Si", "Si", "Si", "Si", "Si", "Si", "Si", "Si", "Si", "Si", "Si", "Ni", "Ni", "Ni", "Ni", "Ni", "Ni", "Ni", "Ni", "Ni", "Ni", "Ni", "Ni", "Si", "Si", "Si", "Si", "Si", "Si", "Si", "Si", "Si", "Si", "Si", "Si", "Si", "Si", "Si", "Si", "Si", "Si", "Si", "Si", "Si", "Si", "Si", "Si", "Ni", "Ni", "Ni", "Ni", "Ni", "Ni", "Ni", "Ni", "Ni", "Ni", "Ni", "Ni", "Si", "Si", "Si", "Si", "Si", "Si", "Si", "Si", "Si", "Si", "Si", "Si", "Si", "Si", "Si", "Si", "Si", "Si", "Si", "Si", "Si", "Si", "Si", "Si", "Ni", "Ni", "Ni", "Ni", "Ni", "Ni", "Ni", "Ni", "Ni", "Ni", "Ni", "Ni", "Si", "Si", "Si", "Si", "Si", "Si", "Si", "Si", "Si", "Si", "Si", "Si"], "positions_A": [[-19.68, -2.95, 21.715], [-19.586, -0.772, 23.041], [-17.723, -1.856, 20.11], [-21.484, 0.282, 21.71], [-21.41, 2.315, 23.263], [-19.704, 1.4, 20.109], [-23.268, 3.472, 21.883], [-23.296, 5.571, 23.374], [-21.468, 4.583, 20.361], [-17.795, 0.305, 21.56], [-17.863, 2.304, 23.182], [-15.967, 1.432, 20.133], [-19.665, 3.56, 21.874], [-19.658, 5.574, 23.436], [-17.843, 4.619, 20.413], [-21.477, 6.648, 21.924], [-21.476, 8.848, 23.264], [-19.59, 7.674, 20.439], [-16.01, 3.472, 21.867], [-15.988, 5.518, 23.435], [-14.199, 4.475, 20.376], [-17.812, 6.643, 22.03], [-17.805, 8.777, 23.438], [-16.011, 7.646, 20.495], [-19.554, 9.775, 21.855], [-19.708, 11.956, 23.155], [-17.701, 10.796, 20.354], [-12.349, 3.413, 21.885], [-12.286, 5.578, 23.309], [-10.509, 4.434, 20.294], [-14.196, 6.549, 21.922], [-14.04, 8.699, 23.315], [-12.368, 7.543, 20.158], [-15.931, 9.763, 21.953], [-15.952, 11.882, 23.379], [-14.176, 10.825, 20.308], [-17.714, 12.914, 21.848], [-17.873, 15.018, 23.314], [-15.947, 13.989, 20.335], [0.004, -0.003, 17.749], [-1.81, 6.353, 17.774], [-2.731, 2.621, 17.758], [-3.649, -1.11, 17.85], [-4.595, -4.75, 17.843], [-4.583, 8.966, 17.758], [-5.497, 5.29, 17.756], [-6.402, 1.564, 17.762], [-7.281, -2.103, 17.841], [-8.238, -5.768, 17.849], [-9.166, 4.229, 17.773], [-10.047, 0.525, 17.746], [-4.247, 1.015, 17.015], [-6.131, 7.39, 17.002], [-7.014, 3.676, 17.005], [-7.916, -0.015, 17.0], [-8.82, -3.656, 17.01], [-5.173, -2.655, 17.009], [-6.117, -6.325, 17.016], [-10.658, 2.63, 16.996], [-11.597, -1.047, 16.996], [-3.351, 4.756, 17.004], [-9.724, -7.364, 17.002], [-1.519, -1.58, 17.002], [-2.116, 0.534, 16.336], [-3.981, 6.862, 16.333], [-4.868, 3.148, 16.35], [-5.784, -0.547, 16.338], [-6.704, -4.22, 16.343], [-3.048, -3.157, 16.331], [-7.635, 5.796, 16.343], [-8.528, 2.097, 16.321], [-9.457, -1.575, 16.326], [-1.207, 4.239, 16.345], [-7.609, -7.916, 16.322], [-12.189, 1.059, 16.313], [-10.661, 2.638, 14.744], [-8.833, -3.693, 14.744], [-0.609, 2.11, 14.744], [-1.523, -1.583, 14.744], [-6.092, 7.386, 14.744], [-2.437, 8.441, 14.744], [-3.351, 4.748, 14.744], [-4.264, 1.055, 14.744], [-5.178, -2.638, 14.744], [-6.092, -6.331, 14.744], [-7.006, 3.693, 14.744], [-7.92, 0.0, 14.744], [-2.132, 0.528, 13.939], [-3.96, 6.859, 13.939], [-4.874, 3.166, 13.939], [-5.787, -0.528, 13.939], [-6.701, -4.221, 13.939], [-3.046, -3.166, 13.939], [-7.615, 5.803, 13.939], [-8.529, 2.11, 13.939], [-9.443, -1.583, 13.939], [-1.218, 4.221, 13.939], [-7.615, -7.914, 13.939], [-12.184, 1.055, 13.939], [0.0, 0.0, 13.184], [-1.828, 6.331, 13.184], [-2.741, 2.638, 13.184], [-3.655, -1.055, 13.184], [-4.569, -4.748, 13.184], [-4.569, 8.969, 13.184], [-5.483, 5.276, 13.184], [-6.397, 1.583, 13.184], [-7.31, -2.11, 13.184], [-8.224, -5.803, 13.184], [-9.138, 4.221, 13.184], [-10.052, 0.528, 13.184], [-8.529, 2.11, 11.63], [-6.701, -4.221, 11.63], [-11.27, 4.748, 11.63], [-3.046, 10.552, 11.63], [-3.96, 6.859, 11.63], [-9.443, -1.583, 11.63], [-1.218, 4.221, 11.63], [-2.132, 0.528, 11.63], [-3.046, -3.166, 11.63], [-7.615, 5.803, 11.63], [-4.874, 3.166, 11.63], [-5.787, -0.528, 11.63], [0.0, 0.0, 10.846], [-1.828, 6.331, 10.846], [-2.741, 2.638, 10.846], [-3.655, -1.055, 10.846], [-4.569, -4.748, 10.846], [-4.569, 8.969, 10.846], [-5.483, 5.276, 10.846], [-6.397, 1.583, 10.846], [-7.31, -2.11, 10.846], [-8.224, -5.803, 10.846], [-9.138, 4.221, 10.846], [-10.052, 0.528, 10.846], [-10.661, 2.638, 10.074], [-8.833, -3.693, 10.074], [-0.609, 2.11, 10.074], [-1.523, -1.583, 10.074], [-6.092, 7.386, 10.074], [-2.437, 8.441, 10.074], [-3.351, 4.748, 10.074], [-4.264, 1.055, 10.074], [-5.178, -2.638, 10.074], [-6.092, -6.331, 10.074], [-7.006, 3.693, 10.074], [-7.92, 0.0, 10.074], [-6.397, 1.583, 8.486], [-8.224, 7.914, 8.486], [-9.138, 4.221, 8.486], [-10.052, 0.528, 8.486], [-1.828, 6.331, 8.486], [-7.31, -2.11, 8.486], [-8.224, -5.803, 8.486], [-3.655, 12.662, 8.486], [-4.569, 8.969, 8.486], [-5.483, 5.276, 8.486], [-2.741, 2.638, 8.486], [-3.655, -1.055, 8.486], [-10.661, 2.638, 7.791], [-8.833, -3.693, 7.791], [-0.609, 2.11, 7.791], [-1.523, -1.583, 7.791], [-6.092, 7.386, 7.791], [-2.437, 8.441, 7.791], [-3.351, 4.748, 7.791], [-4.264, 1.055, 7.791], [-5.178, -2.638, 7.791], [-6.092, -6.331, 7.791], [-7.006, 3.693, 7.791], [-7.92, 0.0, 7.791], [-8.529, 2.11, 7.082], [-6.701, -4.221, 7.082], [-11.27, 4.748, 7.082], [-3.046, 10.552, 7.082], [-3.96, 6.859, 7.082], [-9.443, -1.583, 7.082], [-1.218, 4.221, 7.082], [-2.132, 0.528, 7.082], [-3.046, -3.166, 7.082], [-7.615, 5.803, 7.082], [-4.874, 3.166, 7.082], [-5.787, -0.528, 7.082]]}}], "notes_on_the_results": {"notes": ["in the slab's own method the sheet's conduction edge lies at −0.03 eV from the Fermi level, so with 0.1 eV of smearing electrons enter that band and hold the Fermi level there; the electron barrier uses HSE06's edge with its spin–orbit shift, which lies at +0.23 eV from that one", "some of the sheet's atoms lie about a bond's length from the contact's, so mixed states may lie in its gap"]}, "run_times": ["starting structure from the learned potential PET-MAD, 2 runs (147 to 183 atoms): 89 to 108 s each on 16 vCPUs (AMD EPYC, Intel Xeon).", "r²SCAN+rVV10 relaxation in our DFT code, 2 runs (147 to 183 atoms): 725 to 1,104 s each on 60 vCPUs (Intel Xeon).", "r²SCAN+rVV10 single point in our DFT code, 2 runs (147 to 183 atoms): 179 to 347 s each on 60 vCPUs (Intel Xeon).", "r²SCAN+rVV10 single points on the whole and its two parts in our DFT code, 2 runs (147 to 183 atoms): 298 to 344 s each on 60 vCPUs (AMD EPYC, Intel Xeon).", "single point in r²SCAN+rVV10, in our DFT code (108 atoms): 92 s on 16 vCPUs (AMD EPYC).", "single point in r²SCAN+rVV10, in our DFT code (144 atoms): 109 s on 32 vCPUs (AMD EPYC)."]}